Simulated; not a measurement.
{"formula": "Ag2ZnCoF6", "space_group": "P2_1/c", "property": "refractive index and optical absorption", "method": {"name": "r²SCAN+U by independent particles, moved to HSE06's gap, without excitons, local fields, phonons or spin–orbit coupling", "program": "dft", "known_error": "We have no test on magnets, and in our tests on 54 other crystals with direct gaps over 1.2 eV, it missed the refractive index measured below the gap by 3% on average."}, "notes": ["In a magnet one shift for all transitions is crude, and those within an ion's own shell, which colour many such crystals, are missing.", "The onsets share the error of HSE06's gap. In our tests on 44 magnetic insulators of 3d metals, HSE06 missed the measured gap, mostly an edge of absorption, by 0.7 eV on average, and was usually too wide.", "The remaining notes are on the crystal's structure and ground state.", "In our tests on five chlorides and bromides, the gap in r²SCAN with a U was up to 1.5 eV too narrow. We have tested no fluoride, whose gap may be several eV too narrow.", "r²SCAN+U can choose the wrong magnetic order, or give one to a crystal that really has none."], "structure": {"cell": {"a": 5.626, "b": 5.623, "c": 9.706, "beta": 125.62}, "sites": [["Ag", "4e", 0.2583, 0.0326, 0.7501], ["Zn", "2a", 0, 0, 0], ["Co", "2d", 0.5, 0, 0.5], ["F", "4e", 0.1641, 0.0183, 0.2489], ["F", "4e", 0.2608, 0.7172, 0.0458], ["F", "4e", 0.3241, 0.217, 0.0427]], "relaxed_in": "r²SCAN+U (U = 2.3 eV on Co)", "starting_structure": "a calculated one from the Alexandria database"}, "values": {"refractive_index_at_long_wavelengths": 1.67, "electronic_permittivity": 2.78, "refractive_index_at_589_nm": 1.69, "birefringence_at_long_wavelengths": 0.003, "birefringence_at_589_nm": 0.003, "abbe_number": 42, "onset_of_direct_absorption_at_1_per_μm_eV": 3.95, "onset_above_band_gap_eV": 0.96, "onset_of_direct_absorption_at_10_per_μm_eV": 6.05, "direct_absorption_at_589_nm_per_μm": 0, "efficiency_of_an_ideal_solar_cell_0.5_μm_thick_by_direct_absorption_percent": 0.5}, "ground_state": {"method": "r²SCAN+U", "program": "dft", "energy_above_hull_meV_per_atom": 0, "magnetic_order": "antiferromagnetic"}, "notes_on_the_results": {"notes": ["Every transition is moved up by 0.94 eV, which makes the least direct gap 2.99 eV, as in HSE06. That is also its band gap.", "The transition across r²SCAN+U's least direct gap is forbidden or nearly so: its Kane energy 2|p|²/m is under 0.01 eV. The first transition at that point whose mean Kane energy is 1 eV or more lies 3.06 eV higher.", "Direct absorption that is under 1 per μm, but can still matter in a thick piece, begins at the least direct gap of 2.99 eV.", "Some polarisation reaches 1 per μm at 3.87 eV, and at 4.01 eV all of them do, a spread of 0.14 eV. The first polarisation lies at 4° from a and the last nearly perpendicular to the ab plane, 90° apart.", "Up to 10 eV, the mean ε₂, smoothed by 0.1 eV, has peaks of 1.2 at 7.0 eV and 1.8 at 8.1 eV.", "Sunlight (AM1.5G) offers 1.9 mA/cm² above the band gap of 2.99 eV, of which a film 500 nm thick on a mirror, with no reflection at its front, absorbs 0.2. With only the radiative loss of a perfect absorber with that gap, a film's efficiency would be 0.5%."]}, "run_times": {"this_property": ["HSE06 single point (40 atoms, 16 k-points, spin-polarised): 2.1 min on 32 vCPUs (AMD EPYC).", "r²SCAN+U single point with independent-particle optics (40 atoms, 96 k-points, 349 bands, k·p interpolation between the k-points, spin-polarised): 5.1 min on 16 vCPUs (AMD EPYC).", "r²SCAN+U single point with independent-particle optics (40 atoms, 96 k-points, 1 k-point for the optics, 75 empty bands, spin-polarised): 5.5 min on 16 vCPUs (AMD EPYC).", "Together these used 3.9 vCPU-hours."]}}